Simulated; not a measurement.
{"formula": "Ca2Pd3PtAs4", "space_group": "P-4m2", "property": "electric field gradients and quadrupole couplings", "method": {"name": "r²SCAN", "program": "dft", "known_error": "In our tests on 74 crystals, 83 quadrupole couplings of various elements lay typically 10% from the measured ones, and within 25% four times in five, though small ones can be far off."}, "notes": ["The gradients are for atoms at rest. Vzz is the tensor's principal value of largest size. A coupling is the size of eQVzz/h, for the isotope's tabulated quadrupole moment Q (Stone, IAEA, INDC(NDS)-0833, 2021). A site's number counts its element's sites in the structure's order.", "Spin–orbit coupling is left out, which can move the gradients at and beside Pt. In our tests it moved some heavy elements' by next to nothing, and Bi's in Bi₂Se₃ by over half."], "caution": "Some of these results are doubtful; see the notes after them.", "values": {"sites": {"Ca": {"Vzz_1e21_V_per_m2": -0.15, "asymmetry": 0.2, "isotope": "43Ca", "quadrupole_coupling_size_MHz": 0.148, "highest_NQR_line_MHz": 0.032}, "Pd1": {"Vzz_1e21_V_per_m2": null}, "Pd2": {"Vzz_1e21_V_per_m2": null}, "Pt": {"Vzz_1e21_V_per_m2": null}, "As1": {"Vzz_1e21_V_per_m2": -10.4, "asymmetry": 0.0, "Vzz_axis": "along c", "isotope": "75As", "quadrupole_coupling_size_MHz": 78.2, "highest_NQR_line_MHz": 39.1}, "As2": {"Vzz_1e21_V_per_m2": -10.3, "asymmetry": 0.0, "Vzz_axis": "along c", "isotope": "75As", "quadrupole_coupling_size_MHz": 77.6, "highest_NQR_line_MHz": 38.8}, "As3": {"Vzz_1e21_V_per_m2": 2.15, "asymmetry": 0.84, "Vzz_axis": "at right angles to c", "isotope": "75As", "quadrupole_coupling_size_MHz": 16.2, "highest_NQR_line_MHz": 9.01}}}, "structure": {"cell": {"a": 4.366, "c": 10.039}, "sites": [["Ca", "2g", 0, 0.5, 0.2497], ["Pd", "1a", 0, 0, 0], ["Pd", "2g", 0, 0.5, 0.626], ["Pt", "1b", 0.5, 0.5, 0], ["As", "1c", 0.5, 0.5, 0.5], ["As", "1d", 0, 0, 0.5], ["As", "2g", 0, 0.5, 0.8679]], "relaxed_in": "r²SCAN", "starting_structure": "a calculated one from the Alexandria database"}, "ground_state": {"method": "r²SCAN", "program": "dft", "energy_above_hull_meV_per_atom": 93, "magnetic_order": "none"}, "notes_on_the_results": {"notes": ["In 10²¹ V/m², Vzz comes out as +1.78 (asymmetry 0.00) at Pd1, −1.0 (asymmetry 0.01) at Pd2 and −0.25 (asymmetry 0.00) at Pt. That isn't given as a value, since it's what is left of large parts that cancel, on which our codes have disagreed.", "By Löwdin's projections, As1's p orbital along the axis of Vzz holds 1.34 electrons, and the two across it 1.12 each on average; As2's p orbital along the axis of Vzz holds 1.34 electrons, and the two across it 1.12 each on average; As3's p orbital along the axis of Vzz holds 1.25 electrons, and the two across it 1.25 each on average. These counts move charge from anions to cations, so they compare only between sites with like neighbours, and to about 0.03 electron. In our tests such counts followed large changes of a gradient, but not always those of about 10%.", "At Ca, a coarser mesh of k-points may change the gradient by up to a quarter, or by 0.04 × 10²¹ V/m² where it is small.", "Where the asymmetry is near 1, Vzz's sign and axis say little."]}, "run_times": {"this_property": ["r²SCAN single point with electric field gradients (10 atoms, 2,028 k-points): 26 s on 16 vCPUs (AMD EPYC).", "r²SCAN single point with electric field gradients (10 atoms, 968 k-points): 53 s on 4 vCPUs (Intel Xeon).", "r²SCAN single point (10 atoms, 486 k-points): 1.7 min on 4 vCPUs (Intel Xeon).", "Together these used 17 vCPU-minutes."]}}